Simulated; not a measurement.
{"formula": "ZnZrN2", "space_group": "P3m1", "property": "shifts of the vibrations at Γ with pressure", "method": {"name": "harmonic modes at Γ, from force constants by perturbation theory in r²SCAN, in cells with 2% less and more volume, with the shape and atoms relaxed", "program": "The DFT code, with our own scripts for the modes and their slopes", "known_error": "In our tests on 14 insulators without moments, half of 62 measured slopes, all under 10 cm⁻¹ per GPa, were met within 0.4, and nine in ten within 1.1."}, "notes": ["A Grüneisen parameter is −d ln ν/d ln V, and a slope is that times the frequency over the bulk modulus, both at zero pressure and 0 K.", "In our tests, two codes' Grüneisen parameters differed by up to 0.15 for lines above 170 cm⁻¹, and mostly by up to 0.4 for those from 90 to 150, and none under 90 was compared. For a line near 90 cm⁻¹ that pressure softens fast, they were −5.9 and −4.4.", "Polar modes are taken at their transverse frequencies.", "The remaining notes are on the crystal's structure and ground state.", "The gap in r²SCAN is typically 20 to 30% too narrow, by our tests."], "values": {"highest_mode_slope_cm-1_per_GPa": 4.9, "highest_mode_gruneisen_parameter": 1.37, "least_gruneisen_parameter_of_modes_from_50_cm-1": 1.34, "modes": [{"frequency_cm-1": 100, "symmetry": "E", "allowed_in": "Raman and infrared", "gruneisen_parameter": 2.3, "slope_cm-1_per_GPa": 1.2, "kinetic_energy_and_motion": "Zn 59%, Zr 39%"}, {"frequency_cm-1": 271, "symmetry": "E", "allowed_in": "Raman and infrared", "gruneisen_parameter": 4.34, "slope_cm-1_per_GPa": 6.1, "kinetic_energy_and_motion": "N 86%; stretches Zn–N"}, {"frequency_cm-1": 300, "symmetry": "A1", "allowed_in": "Raman and infrared", "gruneisen_parameter": 1.34, "slope_cm-1_per_GPa": 2.1, "kinetic_energy_and_motion": "Zn 62%, Zr 37%"}, {"frequency_cm-1": 432, "symmetry": "A1", "allowed_in": "Raman and infrared", "gruneisen_parameter": 1.71, "slope_cm-1_per_GPa": 3.8, "kinetic_energy_and_motion": "N 85%; stretches Zn–N"}, {"frequency_cm-1": 478, "symmetry": "E", "allowed_in": "Raman and infrared", "gruneisen_parameter": 1.43, "slope_cm-1_per_GPa": 3.5, "kinetic_energy_and_motion": "N 97%"}, {"frequency_cm-1": 688, "symmetry": "A1", "allowed_in": "Raman and infrared", "gruneisen_parameter": 1.37, "slope_cm-1_per_GPa": 4.9, "kinetic_energy_and_motion": "N 98%; stretches Zn–N"}], "bulk_modulus_GPa": 193, "percent_change_of_axes_for_1_percent_of_volume": {"a": 0.32, "c": 0.37}}, "structure": {"cell": {"a": 3.279, "c": 5.274}, "sites": [["Zn", "1a", 0, 0, 0], ["Zr", "1b", "1/3", "2/3", 0.4479], ["N", "1a", 0, 0, 0.6332], ["N", "1c", "2/3", "1/3", 0.1898]], "relaxed_in": "r²SCAN", "starting_structure": "a calculated one from the Materials Project"}, "ground_state": {"method": "r²SCAN", "program": "dft", "energy_above_hull_meV_per_atom": 0, "magnetic_order": "none"}, "notes_on_the_results": {"notes": ["A separate calculation of its harmonic spectrum, by frozen waves, found no imaginary mode at its own wavevectors."]}, "run_times": {"this_property": ["r²SCAN relaxation in a fixed cell, 2 runs (4 atoms, 847 k-points): 7 s (1 step) and 14 s (5 steps) on 4 vCPUs (Intel Xeon 6975P-C).", "r²SCAN relaxation in a fixed cell (4 atoms, 847 k-points, 4 steps): 9 s on 16 vCPUs (AMD EPYC).", "r²SCAN relaxation in a fixed cell, 2 runs (4 atoms, 847 k-points): 7 s (1 step) and 12 s (2 steps) on 4 vCPUs (AMD EPYC).", "r²SCAN DFPT Γ-point phonons with their ground state, 3 runs (4 atoms, 240 k-points): 16 to 19 s each on 4 vCPUs (AMD EPYC), summing to 54 s.", "Together these used 8.7 vCPU-minutes."]}}